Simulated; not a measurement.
{"formula": "Cu6Au2Zn", "space_group": "C2/m", "property": "Bader charges", "method": {"name": "r²SCAN, with Bader's analysis of the density", "program": "our DFT code", "known_error": "In our tests on over 100 crystals, our DFT code's and VASP's mean charges of an element differed by 0.01 e in the median, and by about 0.3 e at most, in perchlorates, where our DFT code's match a calculation with all the electrons."}, "notes": ["A Bader charge is not an oxidation state: in a salt it's usually smaller, and in an alloy it also counts how the atoms share the space.", "Our own script averages the atoms' charges, and gives any maximum of the density on a bond between two like atoms of a non-metal or metalloid to those atoms.", "Electrons between the atoms, as in an electride, count as an atom's unless the density has a maximum there.", "The values leave out spin–orbit coupling."], "structure": {"cell": {"a": 7.599, "b": 4.971, "c": 6.621, "beta": 103.54}, "sites": [["Cu", "4i", 0.248, 0, 0.4963], ["Cu", "8j", 0.0366, 0.2552, 0.687], ["Au", "4i", 0.3186, 0, 0.9142], ["Zn", "2a", 0, 0, 0]], "relaxed_in": "r²SCAN", "starting_structure": "a calculated one from the Alexandria database"}, "values": {"mean_charges_e": {"Cu": 0.06, "Au": -0.44, "Zn": 0.5}, "mean_basin_volumes_Å3": {"Cu": 11.9, "Au": 19.1, "Zn": 11.7}}, "ground_state": {"method": "r²SCAN", "program": "our DFT code", "energy_above_hull_meV_per_atom": 73, "magnetic_order": "none"}, "run_times": {"this_property": ["Our DFT code, r²SCAN single point with Bader charges (9 atoms, 726 k-points): 26 s on 16 vCPUs (Intel Xeon)."]}}